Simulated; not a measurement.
{"formula": "Y4InSnN", "space_group": "Cmcm", "property": "Bader charges", "method": {"name": "r²SCAN, with Bader's analysis of the density", "program": "our DFT code", "known_error": "In our tests on over 100 crystals, our DFT code's and VASP's mean charges of an element differed by 0.01 e in the median, and by about 0.3 e at most, in perchlorates, where our DFT code's match a calculation with all the electrons."}, "notes": ["Sites are numbered by element in the order of the structure's list, and are given only where an element's atoms differ by 0.05 e or more.", "A Bader charge is not an oxidation state: in a salt it's usually smaller, and in an alloy it also counts how the atoms share the space.", "Our own script averages the atoms' charges, and gives any maximum of the density on a bond between two like atoms of a non-metal or metalloid to those atoms.", "Electrons between the atoms, as in an electride, count as an atom's unless the density has a maximum there.", "The values leave out spin–orbit coupling."], "caution": "The crystal's structure or ground state is in some doubt; see the notes after the results.", "values": {"mean_charges_e": {"Y": 1.62, "In": -2.24, "Sn": -2.22, "N": -2.02}, "charges_of_unlike_sites_e": {"Y1": 1.64, "Y2": 1.66, "Y3": 1.59}, "mean_basin_volumes_Å3": {"Y": 17.4, "In": 45.6, "Sn": 46.2, "N": 15.7}}, "structure": {"cell": {"a": 6.639, "b": 16.077, "c": 6.638}, "sites": [["Y", "4c", 0, 0.0875, 0.25], ["Y", "4c", 0, 0.4107, 0.25], ["Y", "8d", 0.25, 0.25, 0], ["In", "4c", 0, 0.8896, 0.25], ["Sn", "4c", 0, 0.6092, 0.25], ["N", "4c", 0, 0.2514, 0.25]], "relaxed_in": "r²SCAN", "starting_structure": "a calculated one from the Alexandria database"}, "ground_state": {"method": "r²SCAN", "program": "our DFT code", "energy_above_hull_meV_per_atom": 42, "magnetic_order": "none"}, "notes_on_the_results": {"notes": ["The remaining notes are on the crystal's structure and ground state.", "The ground state's bands, in r²SCAN, touch or overlap only slightly, and that functional can close a real gap."]}, "run_times": {"this_property": ["Our DFT code, r²SCAN single point with Bader charges (14 atoms, 256 k-points): 22 s on 16 vCPUs (AMD EPYC)."]}}